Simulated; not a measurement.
{"formula": "C13H14N2O4", "space_group": "P2_1", "property": "relaxed structure and formation energy", "method": {"name": "r²SCAN+rVV10", "program": "dft", "known_error": "On molecular and organic crystals with hydrogen in our tests, none with a Hubbard U, it put 14 formation energies 0.1 eV per atom below their measured enthalpies, and made volumes 5% too small, on average. Its competing phases and elements may have used any of our builds. Put on one zero, their energies agreed within 0.13 meV per atom in nine of ten, but about one magnetic run in fifty ended in another state."}, "notes": ["The hull is built from a list of measured and predicted phases of these elements, in the same method. Most of those were relaxed by a learned potential and then loosely by DFT, which in a few left the potential's cell as it was.", "The formation energy leaves out zero-point energy, which matters with so much hydrogen, and in our tests those of compounds rich in N–H bonds lay 0.06 to 0.19 eV per atom below their measured enthalpies.", "The cohesive energy is relative to free atoms, and not to free molecules.", "An organic compound can lie far above the hull and still keep, since its bonds change only over high barriers.", "The groups are judged by their atoms' distances, and leave out bonds to metals.", "A label such as C1 counts that element's sites, in the structure's order.", "The formation energy is relative to graphite, H₂ molecules, O₂ molecules and N₂ molecules.", "Our list of phases has no other structure of this formula, so none was compared.", "In a crystal of molecules, the gap in r²SCAN+rVV10 was typically 35 to 45% narrower than by G₀W₀ in our tests."], "structure": {"cell": {"a": 6.314, "b": 9.141, "c": 10.135, "beta": 103.3}, "sites": [["C", "2a", 0.0026, 0, 0.0506], ["C", "2a", 0.0229, 0.856, 0.6695], ["C", "2a", 0.0362, 0.8684, 0.1467], ["C", "2a", 0.0794, 0.1172, 0.6995], ["C", "2a", 0.1415, 0.6405, 0.3559], ["C", "2a", 0.1587, 0.9741, 0.7142], ["C", "2a", 0.1915, 0.8958, 0.2838], ["C", "2a", 0.1983, 0.3815, 0.3896], ["C", "2a", 0.2285, 0.4776, 0.0355], ["C", "2a", 0.2309, 0.2448, 0.7347], ["C", "2a", 0.2795, 0.5226, 0.4014], ["C", "2a", 0.3041, 0.6815, 0.7403], ["C", "2a", 0.3409, 0.3873, 0.9464], ["H", "2a", 0.0124, 0.0996, 0.1113], ["H", "2a", 0.1059, 0.7755, 0.1021], ["H", "2a", 0.1276, 1.004, -0.0073], ["H", "2a", 0.2293, 0.4152, 0.128], ["H", "2a", 0.2176, 0.314, 0.6447], ["H", "2a", 0.2771, 0.1756, 0.3916], ["H", "2a", 0.3185, 0.5788, 0.0654], ["H", "2a", 0.3288, 0.9562, 0.7613], ["H", "2a", 0.3241, 0.5647, 0.7286], ["H", "2a", 0.3388, 0.7123, 0.8474], ["H", "2a", 0.3623, 0.7968, 0.451], ["H", "2a", 0.3997, 0.2088, 0.7664], ["H", "2a", 0.4155, 0.7388, 0.6903], ["H", "2a", 0.4509, 0.5399, 0.4461], ["O", "2a", 0.0832, 0.7137, 0.6756], ["O", "2a", 0.2894, 0.0125, 0.3113], ["O", "2a", 0.3343, 0.2684, 0.4354], ["O", "2a", 0.4632, 0.8647, 0.0379], ["N", "2a", 0.185, 0.333, 0.8434], ["N", "2a", 0.2308, 0.7827, 0.3723]], "relaxed_in": "r²SCAN+rVV10", "before_relaxation": {"source": "a measured one from the Crystallography Open Database", "space_group": "P2_1", "cell": {"a": 6.382, "b": 9.314, "c": 10.367, "beta": 103.62}, "sites": [["C", "2a", 0.0166, 0, 0.058], ["C", "2a", 0.0218, 0.8711, 0.673], ["C", "2a", 0.0465, 0.8725, 0.1541], ["C", "2a", 0.0751, 0.1274, 0.6978], ["C", "2a", 0.1437, 0.6487, 0.3571], ["C", "2a", 0.155, 0.9872, 0.7152], ["C", "2a", 0.1959, 0.901, 0.2896], ["C", "2a", 0.1968, 0.3947, 0.385], ["C", "2a", 0.2116, 0.4776, 0.0287], ["C", "2a", 0.2252, 0.2536, 0.7329], ["C", "2a", 0.2799, 0.5322, 0.3989], ["C", "2a", 0.3005, 0.6976, 0.7439], ["C", "2a", 0.3266, 0.3922, 0.9419], ["H", "2a", 0.0277, 0.0923, 0.1065], ["H", "2a", 0.1028, 0.7887, 0.1122], ["H", "2a", 0.1253, 0.9983, 0.0038], ["H", "2a", 0.2073, 0.4236, 0.1103], ["H", "2a", 0.2159, 0.3133, 0.6528], ["H", "2a", 0.2729, 0.2049, 0.3971], ["H", "2a", 0.2842, 0.5708, 0.054], ["H", "2a", 0.3026, 0.9716, 0.7566], ["H", "2a", 0.3253, 0.5943, 0.7374], ["H", "2a", 0.3303, 0.7258, 0.8375], ["H", "2a", 0.3508, 0.8003, 0.4542], ["H", "2a", 0.3751, 0.218, 0.762], ["H", "2a", 0.3962, 0.7506, 0.6995], ["H", "2a", 0.4289, 0.5473, 0.4368], ["O", "2a", 0.0812, 0.7301, 0.6814], ["O", "2a", 0.2877, 0.0164, 0.3186], ["O", "2a", 0.3329, 0.2819, 0.4279], ["O", "2a", 0.4794, 0.8707, 0.0398], ["N", "2a", 0.1759, 0.3419, 0.8373], ["N", "2a", 0.2336, 0.7896, 0.376]]}}, "values": {"formation_energy_eV_per_atom": -0.287, "energy_above_hull_meV_per_atom": 193, "cohesive_energy_eV_per_atom": 4.95, "band_gap_eV": 3.44, "gap_is_direct": false, "least_direct_gap_eV": 3.47, "density_g_per_cm3": 1.53, "volume_Å3_per_atom": 8.62, "magnetic_order": "none", "covalent_groups_of_non_metals_per_formula_unit": {"C13H14N2O4": 1}, "dimensions_of_bonding": 0, "is_polar": true, "nearest_neighbours_Å": {"H–O": 0.99, "H–N": 1.02, "C–H": 1.08, "C–O": 1.23, "C–N": 1.35, "C–C": 1.38}, "neighbours": {"C1 and C9": "2 H at 1.09 to 1.10 Å (108 to 109° apart) and 2 C at 1.51 to 1.53 Å (C–C–C 103 to 104°)", "C2 and C8": "1 O at 1.35 to 1.36 Å and 2 C at 1.38 to 1.41 Å", "C3": "1 H at 1.10 Å, 1 N at 1.46 Å and 2 C at 1.53 Å", "C4": "3 C (1 at 1.39, 1 at 1.40 and 1 at 1.50 Å)", "C5": "2 C at 1.39 and 1.40 Å and 1 N at 1.41 Å", "C6 and C11": "1 H at 1.08 Å and 2 C at 1.38 to 1.40 Å (C–C–C 120 to 121°)", "C7 and C13": "1 O at 1.23 Å, 1 N at 1.35 Å and 1 C at 1.51 to 1.53 Å", "C10": "2 H at 1.09 and 1.10 Å (108° apart), 1 N at 1.45 Å and 1 C at 1.50 Å (N–C–C 113°)", "C12": "3 H at 1.09 Å and 1 O at 1.43 Å", "H1, H2, H3, H4, H5, H7, H8, H9, H10, H12, H13 and H14": "1 C at 1.08 to 1.10 Å", "H6": "1 O at 0.99 Å, facing 1 O at 1.71 Å (O–H···O 156°)", "H11": "1 N at 1.02 Å, facing 1 O at 2.01 Å (N–H···O 158°)", "O1": "2 C at 1.35 and 1.43 Å (117° apart)", "O2 and O4": "1 C at 1.23 Å", "O3": "1 H at 0.99 Å and 1 C at 1.36 Å", "N1": "3 C (1 at 1.35, 1 at 1.45 and 1 at 1.46 Å)", "N2": "1 H at 1.02 Å and 2 C at 1.35 and 1.41 Å (C–N–C 128°)"}, "lowest_mixture_of_other_formulas": [{"formula": "NH3·H2O", "space_group": "Pbca", "share_of_atoms": 0.424, "formation_energy_eV_per_atom": -0.675}, {"formula": "C", "share_of_atoms": 0.394}, {"formula": "H2O", "space_group": "R-3", "share_of_atoms": 0.182, "formation_energy_eV_per_atom": -1.067, "structure_is_from": "the Materials Project"}], "energy_above_that_mixture_meV_per_atom": 193}, "measured": ["Measured at 187 K: a = 6.382 Å, b = 9.314 Å, c = 10.367 Å and β = 103.62° (Acta Crystallographica E, 2008; COD 2217380). The relaxed volume is 5.0% smaller. In the measured cell, the relaxed fractional coordinates put every atom but H within 0.14 Å of its measured place, and every H within 0.28 Å. A measured place of H is often rough, above all where it was found with X-rays, which hardly see H and put it too near the atom that it is bonded to."], "notes_on_the_results": {"notes": ["DFT reaches this structure both by itself and after a learned potential has taken the relaxation's first steps. No distortion of lower symmetry was looked for, except any that an order of spins or orbitals brings, so the crystal may be unstable against one.", "The strongest bonds, judged by their lengths, form separate C₁₃H₁₄O₄N₂ groups, and the shortest contact between those is H–O at 1.71 Å. Between atoms other than H it is O–O at 2.64 Å.", "No moments survive from a start with parallel spins.", "The band gap is indirect, from the zone-boundary point k = (0.5, 0, 0) to a point near k = (0.5, 0.25, −0.5). The least direct gap lies at a point near k = (0.47, 0, −0.15). Here k is in the reciprocal axes of the conventional cell."]}, "run_times": {"relaxation_and_ground_state": ["The learned potential PET-MAD, first guess at the structure, which DFT may not use (66 atoms): 22 s on 4 vCPUs (Intel Xeon).", "r²SCAN+rVV10 single point, 2 runs (66 atoms, 20 k-points, spin-polarised): 19 to 24 s each on 16 vCPUs (Intel Xeon).", "r²SCAN+rVV10 relaxation, 4 runs (66 atoms): from 22 s (12 k-points, 11 steps) to 61 s (20 k-points, 15 steps) on 16 vCPUs (Intel Xeon), summing to 2.3 min.", "r²SCAN+rVV10 single point with band energies, 3 runs (66 atoms, 20 k-points): from 28 s (bands at 47 k-points) to 52 s (bands at 51 k-points) on 16 vCPUs, summing to 2.0 min.", "Together these used 82 vCPU-minutes."]}}